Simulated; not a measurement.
{"formula": "HfZrAu2Ge4", "space_group": "P4mm", "property": "relaxed structure and formation energy", "method": {"name": "r²SCAN", "program": "dft", "known_error": "On alloys and other crystals with few anions or none in our tests, it missed measured formation enthalpies by 0.05 eV per atom and volumes by 1.5% on average. Its competing phases and elements may have used any of our builds. Put on one zero, their energies agreed within 0.13 meV per atom in nine of ten, but about one magnetic run in fifty ended in another state."}, "notes": ["A learned potential took the relaxation's first steps, and DFT finished it. No distortion of lower symmetry was looked for, except any that an order of spins or orbitals brings, so the crystal may be unstable against one.", "The values with spin–orbit coupling rest on a further run, with no atom moved. All the others leave it out.", "The hull is built from a list of measured and predicted phases of these elements, in the same method. Most of those were relaxed by a learned potential and then loosely by DFT, which in a few left the potential's cell as it was.", "In our tests the cohesive energies of 22 transition metals missed by 0.4 eV per atom on average, and a compound carries its elements' errors in proportion.", "The states at the Fermi level are averaged over about 0.1 eV.", "A label such as Ge1 counts that element's sites, in the structure's order.", "The formation energy is relative to hcp Hf, ω-Zr (lower in r²SCAN than its usual form), fcc Au and diamond Ge.", "Our list of phases has no other structure of this formula, so none was compared."], "values": {"formation_energy_eV_per_atom": -0.373, "energy_above_hull_meV_per_atom": 90, "cohesive_energy_eV_per_atom": 4.67, "band_gap_eV": 0.0, "states_at_fermi_level_per_eV_per_atom": 0.38, "unenhanced_sommerfeld_coefficient_mJ_per_K2_per_mol_of_atoms": 0.9, "density_g_per_cm3": 11.01, "volume_Å3_per_atom": 17.98, "magnetic_order": "none", "formation_energy_with_spin_orbit_eV_per_atom": -0.379, "band_gap_with_spin_orbit_eV": 0.0, "states_at_fermi_level_with_spin_orbit_per_eV_per_atom": 0.39, "dimensions_of_bonding": 3, "is_polar": true, "nearest_neighbours_Å": {"Au–Au": 2.76, "Au–Ge": 2.76, "Ge–Ge": 2.76, "Hf–Ge": 2.82, "Zr–Ge": 2.83}, "neighbours": {"Hf": "8 Ge (4 at 2.82 and 4 at 2.89 Å) and 4 Au at 3.21 Å [distorted cuboctahedron]", "Zr": "8 Ge (4 at 2.83 and 4 at 2.91 Å) and 4 Au at 3.25 Å [distorted cuboctahedron]", "Au": "4 Au at 2.76 Å, 4 Ge at 2.76 Å, 2 Hf at 3.21 Å and 2 Zr at 3.25 Å [cuboctahedron]", "Ge1": "4 Au at 2.76 Å and 4 Zr at 2.83 Å", "Ge2": "4 Au at 2.76 Å and 4 Hf at 2.82 Å", "Ge3": "4 Ge at 2.76 Å, 2 Hf at 2.89 Å and 2 Zr at 2.91 Å"}, "shortest_distances_of_other_pairs_Å": {"Hf–Hf": 3.9, "Zr–Zr": 3.9}, "lowest_mixture_of_other_formulas": [{"formula": "HfAu3", "space_group": "Pmmn", "share_of_atoms": 0.333, "formation_energy_eV_per_atom": -0.505, "structure_is_from": "the Materials Project"}, {"formula": "ZrGe2", "space_group": "Cmcm", "share_of_atoms": 0.25, "formation_energy_eV_per_atom": -0.625, "structure_is_from": "the Materials Project"}, {"formula": "HfZrGe4", "space_group": "Amm2", "share_of_atoms": 0.25, "formation_energy_eV_per_atom": -0.553, "structure_is_from": "OQMD"}, {"formula": "Ge", "share_of_atoms": 0.167}], "energy_above_that_mixture_meV_per_atom": 90}, "structure": {"cell": {"a": 3.903, "c": 9.441}, "sites": [["Hf", "1a", 0, 0, 0], ["Zr", "1b", 0.5, 0.5, 0.4552], ["Au", "2c", 0.5, 0, 0.7298], ["Ge", "1a", 0, 0, 0.5228], ["Ge", "1b", 0.5, 0.5, 0.9369], ["Ge", "2c", 0.5, 0, 0.2262]], "relaxed_in": "r²SCAN", "before_relaxation": {"source": "a calculated one from the Open Quantum Materials Database", "space_group": "P4mm", "cell": {"a": 3.945, "c": 9.434}, "sites": [["Hf", "1a", 0, 0, 0], ["Zr", "1b", 0.5, 0.5, 0.457], ["Au", "2c", 0.5, 0, 0.7309], ["Ge", "1a", 0, 0, 0.5195], ["Ge", "1b", 0.5, 0.5, 0.9419], ["Ge", "2c", 0.5, 0, 0.2271]]}}, "notes_on_the_results": {"notes": ["No lower state came from starting with parallel or opposed spins."]}, "run_times": {"relaxation_and_ground_state": ["The learned potential PET-MAD, first guess at the structure, which DFT may not use (8 atoms): 16 s on 4 vCPUs (AMD EPYC).", "r²SCAN single point, 8 runs: from 11 s (8 atoms, 256 k-points, light settings) to 39 s (16 atoms, 128 k-points, spin-polarised, light settings) on 4 vCPUs, summing to 3.4 min.", "r²SCAN single point (16 atoms, 128 k-points, spin-polarised, light settings): 23 s on 16 vCPUs (AMD EPYC).", "r²SCAN relaxation (8 atoms, 256 k-points, 5 steps): 44 s on 4 vCPUs (Intel Xeon).", "r²SCAN relaxation (8 atoms, 600 k-points, 5 steps): 16 s on 16 vCPUs (AMD EPYC).", "r²SCAN single point with band energies (8 atoms, 294 k-points, bands at 160 k-points): 58 s on 4 vCPUs (Intel Xeon).", "r²SCAN single point with density of states (8 atoms, 128 k-points, 1,024-point k-mesh for the density of states): 71 s on 4 vCPUs (Intel Xeon).", "r²SCAN+SOC single point with density of states (8 atoms, 128 k-points, 1,024-point k-mesh for the density of states): 22 s on 16 vCPUs (AMD EPYC).", "Together these used 42 vCPU-minutes."]}}